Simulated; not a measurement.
{"series": "Ions by the loss of F from TiH₄₋ₙFₙ, in the gas", "what_changes": "the number of H ligands that F replaces, n", "about": "These values are gathered from the members' own records, and the series may have further members that aren't given here. A pair of members is compared in the methods that have both. The methods disagree on it if two put it in opposite orders, each by more than any stated margin, and it's otherwise too close to tell if one is within that margin. Signs are counted likewise. A percentage is null where the mean size is within the margin. Agreement between methods doesn't show that they're right.", "quantities": [{"quantity": "the threshold at 0 K of dissociative attachment, with the electron on what is lost, in eV", "methods_and_checks": ["A threshold is the least energy that an electron has to bring for the parts at rest, with no barrier or resonance calculated, and a negative one means that the step gives out energy. Single points in PySCF, in a triple-zeta basis with diffuse functions (quadruple zeta for CCSD(T)), on ωB97X-D3(BJ) structures, with a shared spin–orbit shift and, unless the value is vertical, zero-point energy. A member may never have been made. Each ion has the lowest form that any start reached. Other isomers weren't searched for, and may lie lower. Thresholds of attachment aren't checked against measurements."], "members": [{"member": "e⁻ + TiH2F2 → TiH2F + F⁻", "note": "In ωB97M-V, TiH2F slid away from the electronic state that it started in.", "ωB97M-V": 2.64, "PBE0-D3(BJ)": 2.75, "r²SCAN-D4": 3.07, "B2GP-PLYP-D3(BJ)": 2.73, "CCSD(T)": 2.85}, {"member": "e⁻ + TiHF3 → TiHF2 + F⁻", "ωB97M-V": 2.48, "PBE0-D3(BJ)": 2.6, "r²SCAN-D4": 2.93, "B2GP-PLYP-D3(BJ)": 2.58, "CCSD(T)": 2.68}, {"member": "e⁻ + TiF4 → TiF3 + F⁻", "ωB97M-V": 2.24, "PBE0-D3(BJ)": 2.37, "r²SCAN-D4": 2.73, "B2GP-PLYP-D3(BJ)": 2.35, "CCSD(T)": 2.42}], "agreement": {"margin": 0.05, "all methods": {"on_each_member's_sign": {"agree": 3, "disagree": 0}, "on_each_pair's_order": {"agree": 3, "disagree": 0}}, "PBE0-D3(BJ) against ωB97M-V": {"on_each_member's_sign": {"agree": 3, "disagree": 0}, "on_each_pair's_order": {"agree": 3, "disagree": 0}, "mean_difference": 0.12, "mean_absolute_difference_as_percent_of_the_mean_size": 4.9, "mean_absolute_difference_in_changes_between_members_as_percent_of_their_mean_size": 5.0}, "r²SCAN-D4 against ωB97M-V": {"on_each_member's_sign": {"agree": 3, "disagree": 0}, "on_each_pair's_order": {"agree": 3, "disagree": 0}, "mean_difference": 0.457, "mean_absolute_difference_as_percent_of_the_mean_size": 18.6, "mean_absolute_difference_in_changes_between_members_as_percent_of_their_mean_size": 15.0}, "B2GP-PLYP-D3(BJ) against ωB97M-V": {"on_each_member's_sign": {"agree": 3, "disagree": 0}, "on_each_pair's_order": {"agree": 3, "disagree": 0}, "mean_difference": 0.1, "mean_absolute_difference_as_percent_of_the_mean_size": 4.1, "mean_absolute_difference_in_changes_between_members_as_percent_of_their_mean_size": 5.0}, "CCSD(T) against ωB97M-V": {"on_each_member's_sign": {"agree": 3, "disagree": 0}, "on_each_pair's_order": {"agree": 3, "disagree": 0}, "mean_difference": 0.197, "mean_absolute_difference_as_percent_of_the_mean_size": 8.0, "mean_absolute_difference_in_changes_between_members_as_percent_of_their_mean_size": 7.5}}}, {"quantity": "the threshold at 0 K of dissociative ionisation, in eV", "methods_and_checks": ["A threshold is the least energy that an electron has to bring for the parts at rest, with no barrier or resonance calculated, and a negative one means that the step gives out energy. Single points in PySCF, in a triple-zeta basis with diffuse functions (quadruple zeta for CCSD(T)), on ωB97X-D3(BJ) structures, with a shared spin–orbit shift and, unless the value is vertical, zero-point energy. A member may never have been made. Each ion has the lowest form that any start reached. Other isomers weren't searched for, and may lie lower. The check that follows covers only the members that are marked as within it. On 16 measured thresholds of dissociative ionisation (of halomethanes, three hydrides and three carbonyls), ωB97M-V is off by a mean of 0.25 eV (2.1%), which passes the limit of 3% that was set beforehand, as do its trends."], "members": [{"member": "e⁻ + TiH2F2 → TiH2F⁺ (rearranged) + F + 2 e⁻", "note": "TiH2F⁺ has 1 new H–H contact at a bonding distance (0.77 Å). So this value isn't comparable with an intact ion's. ωB97M-V is 0.41 eV from CCSD(T) for this value, so the main value is unsure. CCSD(T) is unsure, since its triples move it by 0.60 eV for this value.", "ωB97M-V": 13.48, "PBE0-D3(BJ)": 13.44, "r²SCAN-D4": 13.96, "B2GP-PLYP-D3(BJ)": 13.55, "CCSD(T)": 13.89}, {"member": "e⁻ + TiHF3 → TiHF2⁺ + F + 2 e⁻", "ωB97M-V": 14.86, "PBE0-D3(BJ)": 14.8, "r²SCAN-D4": 14.94, "B2GP-PLYP-D3(BJ)": 14.93, "CCSD(T)": 14.99}, {"member": "e⁻ + TiF4 → TiF3⁺ + F + 2 e⁻", "ωB97M-V": 15.04, "PBE0-D3(BJ)": 14.96, "r²SCAN-D4": 15.06, "B2GP-PLYP-D3(BJ)": 15.06, "CCSD(T)": 15.17}], "agreement": {"margin": 0.05, "all methods": {"on_each_member's_sign": {"agree": 3, "disagree": 0}, "on_each_pair's_order": {"agree": 3, "disagree": 0}}, "PBE0-D3(BJ) against ωB97M-V": {"on_each_member's_sign": {"agree": 3, "disagree": 0}, "on_each_pair's_order": {"agree": 3, "disagree": 0}, "mean_difference": -0.06, "mean_absolute_difference_as_percent_of_the_mean_size": 0.4, "mean_absolute_difference_in_changes_between_members_as_percent_of_their_mean_size": 2.6}, "r²SCAN-D4 against ωB97M-V": {"on_each_member's_sign": {"agree": 3, "disagree": 0}, "on_each_pair's_order": {"agree": 3, "disagree": 0}, "mean_difference": 0.193, "mean_absolute_difference_as_percent_of_the_mean_size": 1.3, "mean_absolute_difference_in_changes_between_members_as_percent_of_their_mean_size": 29.5}, "B2GP-PLYP-D3(BJ) against ωB97M-V": {"on_each_member's_sign": {"agree": 3, "disagree": 0}, "on_each_pair's_order": {"agree": 3, "disagree": 0}, "mean_difference": 0.0533, "mean_absolute_difference_as_percent_of_the_mean_size": 0.4, "mean_absolute_difference_in_changes_between_members_as_percent_of_their_mean_size": 3.2}, "CCSD(T) against ωB97M-V": {"on_each_member's_sign": {"agree": 3, "disagree": 0}, "on_each_pair's_order": {"agree": 3, "disagree": 0}, "mean_difference": 0.223, "mean_absolute_difference_as_percent_of_the_mean_size": 1.5, "mean_absolute_difference_in_changes_between_members_as_percent_of_their_mean_size": 17.9}}}, {"quantity": "the threshold at 0 K of dissociative attachment, with the electron on what remains, in eV", "methods_and_checks": ["A threshold is the least energy that an electron has to bring for the parts at rest, with no barrier or resonance calculated, and a negative one means that the step gives out energy. Single points in PySCF, in a triple-zeta basis with diffuse functions (quadruple zeta for CCSD(T)), on ωB97X-D3(BJ) structures, with a shared spin–orbit shift and, unless the value is vertical, zero-point energy. A member may never have been made. Each ion has the lowest form that any start reached. Other isomers weren't searched for, and may lie lower. Thresholds of attachment aren't checked against measurements."], "members": [{"member": "e⁻ + TiH2F2 → TiH2F⁻ + F", "ωB97M-V": 4.81, "PBE0-D3(BJ)": 4.8, "r²SCAN-D4": 5.23, "B2GP-PLYP-D3(BJ)": 5.03, "CCSD(T)": 5.11}, {"member": "e⁻ + TiHF3 → TiHF2⁻ + F", "ωB97M-V": 4.68, "PBE0-D3(BJ)": 4.67, "r²SCAN-D4": 5.16, "B2GP-PLYP-D3(BJ)": 4.87, "CCSD(T)": 4.96}, {"member": "e⁻ + TiF4 → TiF3⁻ + F", "note": "In the reference determinant of CCSD(T), TiF3⁻ is a mixture of spins (⟨S²⟩ is 0.57, against 0.00 for a pure singlet), which makes CCSD(T) less sure.", "ωB97M-V": 4.51, "PBE0-D3(BJ)": 4.7, "r²SCAN-D4": 5.16, "B2GP-PLYP-D3(BJ)": 4.79, "CCSD(T)": 4.78}], "agreement": {"margin": 0.05, "all methods": {"on_each_member's_sign": {"agree": 3, "disagree": 0}, "on_each_pair's_order": {"agree": 2, "disagree": 0, "too_close_to_tell": 1}}, "PBE0-D3(BJ) against ωB97M-V": {"on_each_member's_sign": {"agree": 3, "disagree": 0}, "on_each_pair's_order": {"agree": 2, "disagree": 0, "too_close_to_tell": 1}, "mean_difference": 0.0567, "mean_absolute_difference_as_percent_of_the_mean_size": 1.5, "mean_absolute_difference_in_changes_between_members_as_percent_of_their_mean_size": 66.7}, "r²SCAN-D4 against ωB97M-V": {"on_each_member's_sign": {"agree": 3, "disagree": 0}, "on_each_pair's_order": {"agree": 2, "disagree": 0, "too_close_to_tell": 1}, "mean_difference": 0.517, "mean_absolute_difference_as_percent_of_the_mean_size": 11.1, "mean_absolute_difference_in_changes_between_members_as_percent_of_their_mean_size": 76.7}, "B2GP-PLYP-D3(BJ) against ωB97M-V": {"on_each_member's_sign": {"agree": 3, "disagree": 0}, "on_each_pair's_order": {"agree": 3, "disagree": 0}, "mean_difference": 0.23, "mean_absolute_difference_as_percent_of_the_mean_size": 4.9, "mean_absolute_difference_in_changes_between_members_as_percent_of_their_mean_size": 30.0}, "CCSD(T) against ωB97M-V": {"on_each_member's_sign": {"agree": 3, "disagree": 0}, "on_each_pair's_order": {"agree": 3, "disagree": 0}, "mean_difference": 0.283, "mean_absolute_difference_as_percent_of_the_mean_size": 6.1, "mean_absolute_difference_in_changes_between_members_as_percent_of_their_mean_size": 10.0}}}]}